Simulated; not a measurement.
{"formula": "Hf2RhCu", "space_group": "P4/mmm", "property": "orbital make-up of the electronic states", "method": {"name": "r²SCAN, with Löwdin's projections of the states", "program": "our DFT code", "known_error": "In our tests on 61 crystals, our DFT code and VASP agreed within 0.05 eV on a centre and 1 point on a share nine times in ten, but another choice of orbitals often changes a share by 10 to 60% of itself, and typically moves a centre by 0.1 eV, or by 0.3 for an early metal's d and 0.7 for a metal's p."}, "notes": ["Our DFT code projects the states on free atoms' orbitals, made orthogonal by Löwdin's method, and our own script averages over energy, so counts and shares are approximate.", "A shell's centre is the mean energy of the middle 80% of its filled states, over all its element's atoms, and its marks are the means around their 10% and 90% points. Its count includes its share of the bonds, so a formally empty shell has one too.", "Energies are from the Fermi level, and states are counted down to −12 eV, or −17 for Hf 5d. A shell may have gaps between its marks, so its centre is a mean and needn't be a level. Weight in a distant band can pull a mark far out, and the centre too.", "Densities of states are of both spins, and are converged to about 5%, except beside narrow peaks and in dips. Those at the Fermi level are averaged over about 0.1 eV, so beside a steep edge they take in its tail.", "The rest of the states lies in shells that aren't named, such as most elements' outer s, or in no orbital, as between the atoms. Most metals' empty p shells aren't projected on, so their neighbours' counts and shares take in part of that weight.", "These states are calculated without spin–orbit coupling, which would split Hf 5d."], "values": {"filled_shells": {"Hf 5d": {"electrons_per_atom": 3.0, "centre_eV": -2.69, "lower_mark_eV": -4.9, "upper_mark_eV": -0.3}, "Rh 4d": {"electrons_per_atom": 8.3, "centre_eV": -3.35, "lower_mark_eV": -4.7, "upper_mark_eV": -1.7}, "Cu 3d": {"electrons_per_atom": 9.6, "centre_eV": -3.53, "lower_mark_eV": -4.3, "upper_mark_eV": -2.5}}, "states_at_the_fermi_level_per_eV_per_atom": 0.98, "mean_states_per_eV_per_atom_in_ranges_from_the_fermi_level": {"−1.5 to 0 eV": 0.63, "−0.3 to 0 eV": 0.92, "0 to 0.3 eV": 0.83, "0 to 1.5 eV": 0.84}, "shares_at_the_fermi_level_percent": {"Hf 5d": 61, "Rh 4d": 17, "Cu 3d": 7, "the rest": 15}, "states_at_the_fermi_level_per_eV_per_atom_of_its_element": {"Hf 5d": 1.2, "Rh 4d": 0.66, "Cu 3d": 0.27}}, "structure": {"cell": {"a": 3.236, "c": 6.477}, "sites": [["Hf", "2g", 0, 0, 0.2519], ["Rh", "1c", 0.5, 0.5, 0], ["Cu", "1d", 0.5, 0.5, 0.5]], "relaxed_in": "r²SCAN", "starting_structure": "a calculated one from the Alexandria database"}, "ground_state": {"method": "r²SCAN", "program": "our DFT code", "energy_above_hull_meV_per_atom": 67, "magnetic_order": "none"}, "notes_on_the_results": {"notes": ["Within 1.5 eV of the Fermi level the density of states, per eV and atom and averaged over about 0.1 eV, is highest (1.33) at the upper end of that range. Within 1.5 eV of the Fermi level it is lowest (0.40) at the lower end of that range."]}, "run_times": {"this_property": ["Our DFT code, r²SCAN single point with density of states (4 atoms, 726 k-points, 4,000-point k-mesh for the density of states): 41 s on 4 vCPUs (Intel Xeon)."]}}